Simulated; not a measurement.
{"formula": "GaVO3", "space_group": "Cmcm", "property": "altermagnetism and spin splitting", "method": {"name": "r²SCAN+U (U = 1 eV on V)", "program": "dft", "known_error": "Its classing of a given order agreed with a second analysis for all 137 antiferromagnets in our tests, so it is as sure as the calculated order and structure."}, "notes": ["The remaining notes are on the crystal's structure and ground state.", "In our tests on oxides, the gap in r²SCAN with a U missed measured ones by 0.5 eV on average, and was about as often too wide as too narrow.", "r²SCAN+U can choose the wrong magnetic order, or give one to a crystal that really has none."], "caution": "The crystal's structure or ground state is in some doubt; see the notes after the results.", "structure": {"cell": {"a": 3.088, "b": 12.163, "c": 5.375}, "sites": [["Ga", "4c", 0, 0.0618, 0.25], ["V", "4c", 0, 0.3102, 0.25], ["O", "4c", 0, 0.4791, 0.25], ["O", "8f", 0, 0.169, 0.0056]], "relaxed_in": "r²SCAN+U (U = 1 eV on V)", "starting_structure": "a calculated one from the Alexandria database"}, "values": {"is_altermagnet": false, "largest_spin_moment_within_a_sphere_μB": 1.58}, "ground_state": {"method": "r²SCAN+U", "program": "dft", "energy_above_hull_meV_per_atom": 74, "magnetic_order": "antiferromagnetic"}, "notes_on_the_results": {"notes": ["In the calculated order, spins are opposed in all of the V–V pairs at 3.09 Å and in half at 3.43 Å. The real crystal's pattern can be another.", "It isn't an altermagnet, since a translation takes one spin's atoms to the other's, which makes the two spins' bands the same at every k-point. None of the orders that were searched is one.", "The remaining notes are on the crystal's structure and ground state.", "The crystal lies 74 meV per atom above another structure of this formula, one from our own calculations in space group C2/c."]}}